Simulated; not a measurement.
{"formula": "Y4Ni3In16", "space_group": "P4/mmm", "property": "electric field gradients and quadrupole couplings", "method": {"name": "r²SCAN", "program": "our DFT code", "known_error": "In our tests on 74 crystals, 83 quadrupole couplings of various elements lay typically 10% from the measured ones, and within 25% four times in five, though small ones can be far off."}, "notes": ["The gradients are for atoms at rest. Vzz is the tensor's principal value of largest size. A coupling is the size of eQVzz/h, for the isotope's tabulated quadrupole moment Q (Stone, IAEA, INDC(NDS)-0833, 2021). A site's number counts its element's sites in the structure's order.", "Spin–orbit coupling is left out, which can move the gradients at and beside In. In our tests it moved some heavy elements' by next to nothing, and Bi's in Bi₂Se₃ by over half."], "caution": "Some of these results are doubtful; see the notes after them.", "structure": {"cell": {"a": 6.561, "c": 12.021}, "sites": [["Y", "4i", 0, 0.5, 0.1932], ["Ni", "1a", 0, 0, 0], ["Ni", "2e", 0, 0.5, 0.5], ["In", "2g", 0, 0, 0.2134], ["In", "2h", 0.5, 0.5, 0.1968], ["In", "4j", 0.2724, 0.2724, 0], ["In", "8r", 0.2528, 0.2528, 0.3804]], "relaxed_in": "r²SCAN", "starting_structure": "a guess, made by putting other elements into a known structure and scaling its cell"}, "values": {"sites": {"Y": {"Vzz_1e21_V_per_m2": 1.96, "asymmetry": 0.95}, "Ni1": {"Vzz_1e21_V_per_m2": 1.31, "asymmetry": 0.0, "isotope": "61Ni", "quadrupole_coupling_size_MHz": 5.14, "highest_NQR_line_MHz": 2.57}, "Ni2": {"Vzz_1e21_V_per_m2": -1.25, "asymmetry": 0.15, "isotope": "61Ni", "quadrupole_coupling_size_MHz": 4.88, "highest_NQR_line_MHz": 2.45}, "In1": {"Vzz_1e21_V_per_m2": -0.19, "asymmetry": 0.0, "Vzz_axis": "along c (towards a neighbouring Ni)", "isotope": "115In", "quadrupole_coupling_size_MHz": 3.5, "highest_NQR_line_MHz": 0.583}, "In2": {"Vzz_1e21_V_per_m2": 9.98, "asymmetry": 0.0, "Vzz_axis": "along c", "isotope": "115In", "quadrupole_coupling_size_MHz": 186, "highest_NQR_line_MHz": 31.0}, "In3": {"Vzz_1e21_V_per_m2": -2.66, "asymmetry": 0.99, "isotope": "115In", "quadrupole_coupling_size_MHz": 49.7, "highest_NQR_line_MHz": 7.59}, "In4": {"Vzz_1e21_V_per_m2": 16.3, "asymmetry": 0.2, "Vzz_axis": "at right angles to c", "isotope": "115In", "quadrupole_coupling_size_MHz": 304, "highest_NQR_line_MHz": 50.4}}}, "ground_state": {"method": "r²SCAN", "program": "our DFT code", "energy_above_hull_meV_per_atom": 29, "magnetic_order": "none"}, "notes_on_the_results": {"notes": ["At In1, a coarser mesh of k-points changes the gradient by 13%.", "By Löwdin's projections, In2's p orbital along the axis of Vzz holds 0.60 electrons, and the two across it 0.75 each on average; In3's p orbital along the axis of Vzz holds 0.75 electrons, and the two across it 0.70 each on average; In4's p orbital along the axis of Vzz holds 0.55 electrons, and the two across it 0.78 each on average. These counts move charge from anions to cations, so they compare only between sites with like neighbours, and to about 0.03 electron. In our tests such counts followed large changes of a gradient, but not always those of about 10%.", "The gradient at Ni1 and Ni2 is less sure than the known error says. In our repeats of gradients over 0.3 × 10²¹ V/m² that passed our other checks, our DFT code's and VASP's sizes differed by over a quarter at 17 of 48 sites of Ni and 12 of 44 of Ir, against 4% of all others.", "At Y, Ni1 and Ni2, a coarser mesh of k-points may change the gradient by up to a quarter, or by 0.04 × 10²¹ V/m² where it is small.", "Where the asymmetry is near 1, Vzz's sign and axis say little."]}, "run_times": {"this_property": ["Our DFT code, r²SCAN single point with electric field gradients, 2 runs (23 atoms): 39 s (192 k-points) and 49 s (384 k-points) on 16 vCPUs (Intel Xeon).", "Our DFT code, r²SCAN single point (23 atoms, 192 k-points): 47 s on 16 vCPUs (Intel Xeon).", "Together these used 36 vCPU-minutes."]}}